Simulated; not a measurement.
{"formula": "Pb2(C2O4)Cl2", "space_group": "C2/m", "property": "infrared spectrum", "method": {"name": "r²SCAN, from the harmonic vibrations at Γ and the Born charges", "program": "dft", "known_error": "In our tests of r²SCAN on 200 measured infrared and Raman lines of 41 crystals, half of the frequencies were within 1.6% and nine in ten within 7%, soft ones worst, but no intensity was compared with a measurement."}, "notes": ["By symmetry, the optical modes are 8Ag + 7Bg, seen in Raman spectra alone; and 5Au + 7Bu, seen in infrared spectra alone.", "Only a few kinds of bond are examined in naming a mode's motion, so it may also stretch others.", "The lines are at their harmonic, transverse frequencies. Stability away from Γ wasn't calculated. Intensities are areas, averaged over directions and for a mole of the formula as it's written. A relative one has the largest as 100, and is null where symmetry forbids the line. Brackets give the direction of the field that is absorbed. Only the main shares of the kinetic energy are given.", "The values leave out spin–orbit coupling.", "The remaining notes are on the crystal's structure and ground state.", "The gap in r²SCAN is typically 20 to 30% too narrow, by our tests."], "structure": {"cell": {"a": 5.933, "b": 5.902, "c": 9.474, "beta": 95.64}, "sites": [["Pb", "4i", 0.2332, 0, 0.2758], ["C", "4g", 0, 0.3686, 0], ["O", "8j", 0.057, 0.2708, 0.8914], ["Cl", "4i", 0.2718, 0, 0.6164]], "relaxed_in": "r²SCAN", "starting_structure": "a calculated one from the Materials Project"}, "values": {"infrared_active_lines": 12, "strongest_line_cm-1": 1649, "its_intensity_km_per_mol": 4004, "total_intensity_km_per_mol": 6206, "highest_polar_longitudinal_frequency_cm-1": 1731, "lines": [{"frequency_cm-1": 34, "symmetry": "Ag", "relative_intensity": null, "raman_active": true, "kinetic_energy": "Pb 99%"}, {"frequency_cm-1": 35, "symmetry": "Bg", "relative_intensity": null, "raman_active": true, "kinetic_energy": "Pb 98%"}, {"frequency_cm-1": 58, "symmetry": "Bu (⊥ b)", "relative_intensity": 10, "raman_active": false, "kinetic_energy": "Cl 45%, Pb 27%, O 21%"}, {"frequency_cm-1": 68, "symmetry": "Au (∥ b)", "relative_intensity": 10, "raman_active": false, "kinetic_energy": "Cl 67%, Pb 23%"}, {"frequency_cm-1": 90, "symmetry": "Bu (⊥ b)", "relative_intensity": 8, "raman_active": false, "kinetic_energy": "Cl 62%, Pb 18%, O 15%"}, {"frequency_cm-1": 102, "symmetry": "Ag", "relative_intensity": null, "raman_active": true, "kinetic_energy": "Pb 77%, Cl 19%"}, {"frequency_cm-1": 114, "symmetry": "Bg", "relative_intensity": null, "raman_active": true, "kinetic_energy": "Cl 95%"}, {"frequency_cm-1": 122, "symmetry": "Ag", "relative_intensity": null, "raman_active": true, "kinetic_energy": "Cl 87%"}, {"frequency_cm-1": 122, "symmetry": "Au (∥ b)", "relative_intensity": 0, "raman_active": false, "kinetic_energy": "O 53%, C 22%, Cl 21%", "motion": "shifts C₂O₄ groups"}, {"frequency_cm-1": 136, "symmetry": "Bu (⊥ b)", "relative_intensity": 4, "raman_active": false, "kinetic_energy": "Cl 45%, O 35%"}, {"frequency_cm-1": 157, "symmetry": "Ag", "relative_intensity": null, "raman_active": true, "kinetic_energy": "Cl 86%"}, {"frequency_cm-1": 206, "symmetry": "Bg", "relative_intensity": null, "raman_active": true, "kinetic_energy": "O 90%", "motion": "turns C₂O₄ groups"}, {"frequency_cm-1": 220, "symmetry": "Bu (⊥ b)", "relative_intensity": 3, "raman_active": false, "kinetic_energy": "O 53%, Cl 22%, C 20%", "motion": "shifts C₂O₄ groups"}, {"frequency_cm-1": 231, "symmetry": "Ag", "relative_intensity": null, "raman_active": true, "kinetic_energy": "O 91%", "motion": "turns C₂O₄ groups"}, {"frequency_cm-1": 231, "symmetry": "Au (∥ b)", "relative_intensity": 0, "raman_active": false, "kinetic_energy": "O 100%", "motion": "bends C₂O₄ groups"}, {"frequency_cm-1": 232, "symmetry": "Bg", "relative_intensity": null, "raman_active": true, "kinetic_energy": "O 88%", "motion": "turns C₂O₄ groups"}, {"frequency_cm-1": 370, "symmetry": "Bu (⊥ b)", "relative_intensity": 0, "raman_active": false, "kinetic_energy": "O 94%", "motion": "bends C₂O₄ groups"}, {"frequency_cm-1": 466, "symmetry": "Bu (⊥ b)", "relative_intensity": 6, "raman_active": false, "kinetic_energy": "C 70%, O 30%", "motion": "bends C₂O₄ groups"}, {"frequency_cm-1": 486, "symmetry": "Ag", "relative_intensity": null, "raman_active": true, "kinetic_energy": "O 91%", "motion": "bends C₂O₄ groups"}, {"frequency_cm-1": 582, "symmetry": "Bg", "relative_intensity": null, "raman_active": true, "kinetic_energy": "O 83%, C 17%", "motion": "bends C₂O₄ groups"}, {"frequency_cm-1": 759, "symmetry": "Au (∥ b)", "relative_intensity": 4, "raman_active": false, "kinetic_energy": "O 72%, C 28%", "motion": "bends C₂O₄ groups"}, {"frequency_cm-1": 860, "symmetry": "Bg", "relative_intensity": null, "raman_active": true, "kinetic_energy": "C 88%", "motion": "bends C₂O₄ groups"}, {"frequency_cm-1": 897, "symmetry": "Ag", "relative_intensity": null, "raman_active": true, "kinetic_energy": "O 72%, C 28%", "motion": "stretches C–C"}, {"frequency_cm-1": 1330, "symmetry": "Au (∥ b)", "relative_intensity": 7, "raman_active": false, "kinetic_energy": "O 57%, C 43%", "motion": "stretches C–O symmetrically"}, {"frequency_cm-1": 1452, "symmetry": "Ag", "relative_intensity": null, "raman_active": true, "kinetic_energy": "C 63%, O 37%", "motion": "stretches C–O symmetrically"}, {"frequency_cm-1": 1579, "symmetry": "Bg", "relative_intensity": null, "raman_active": true, "kinetic_energy": "C 77%, O 23%", "motion": "stretches C–O antisymmetrically"}, {"frequency_cm-1": 1649, "symmetry": "Bu (⊥ b)", "relative_intensity": 100, "raman_active": false, "kinetic_energy": "C 70%, O 30%", "motion": "stretches C–O antisymmetrically"}]}, "ground_state": {"method": "r²SCAN", "program": "dft", "energy_above_hull_meV_per_atom": 49, "magnetic_order": "none"}, "notes_on_the_results": {"notes": ["The Born charges, as means over directions and each element's atoms, are 3.60 for Pb, 1.72 for C, −1.76 for O and −1.79 for Cl. A line's dipole needn't follow from the mean Born charges, since their principal values run from 0.58 to 3.58 for C and from −3.04 to −0.78 for O."]}, "run_times": {"this_property": ["r²SCAN DFPT Γ-point phonons, permittivity and Born charges with their ground state (10 atoms, 64 k-points, further k-points of its own for the field's response): 20 s on 16 vCPUs (AMD EPYC)."]}}